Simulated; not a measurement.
{"series": "Ions by the loss of H from ZrH3X, in the gas", "what_changes": "the ligand X", "about": "These values are gathered from the members' own records, and the series may have further members that aren't given here. A pair of members is compared in the methods that have both. The methods disagree on it if two put it in opposite orders, each by more than any stated margin, and it's otherwise too close to tell if one is within that margin. Signs are counted likewise. A percentage is null where the mean size is within the margin. Agreement between methods doesn't show that they're right.", "quantities": [{"quantity": "the threshold at 0 K of dissociative attachment, with the electron on what is lost, in eV", "methods_and_checks": ["A threshold is the least energy that an electron has to bring for the parts at rest, with no barrier or resonance calculated, and a negative one means that the step gives out energy. Single points in PySCF, in a triple-zeta basis with diffuse functions (quadruple zeta for CCSD(T)), on ωB97X-D3(BJ) structures, with a shared spin–orbit shift and, unless the value is vertical, zero-point energy. A member may never have been made. Each ion has the lowest form that any start reached. Other isomers weren't searched for, and may lie lower. Thresholds of attachment aren't checked against measurements."], "members": [{"member": "e⁻ + ZrCpH3 → ZrCpH2 + H⁻ (X = Cp)", "ωB97M-V": 2.33, "PBE0-D3(BJ)": 2.39, "r²SCAN-D4": 2.34, "B2GP-PLYP-D3(BJ)": 2.53, "CCSD(T)": 2.39}, {"member": "e⁻ + ZrH4 → ZrH3 + H⁻ (X = H)", "ωB97M-V": 2.31, "PBE0-D3(BJ)": 2.35, "r²SCAN-D4": 2.3, "B2GP-PLYP-D3(BJ)": 2.49, "CCSD(T)": 2.36}, {"member": "e⁻ + ZrH3Cl → ZrH2Cl + H⁻ (X = Cl)", "note": "ZrH2Cl keeps 1 imaginary mode, of up to 67i cm⁻¹, which pushing the atoms that way didn't remove.", "ωB97M-V": 2.28, "PBE0-D3(BJ)": 2.34, "r²SCAN-D4": 2.3, "B2GP-PLYP-D3(BJ)": 2.46, "CCSD(T)": 2.33}, {"member": "e⁻ + ZrH3(SH) → ZrH2(SH) + H⁻ (X = SH, sulfanyl)", "ωB97M-V": 2.28, "PBE0-D3(BJ)": 2.33, "r²SCAN-D4": 2.28, "B2GP-PLYP-D3(BJ)": 2.47, "CCSD(T)": 2.34}], "agreement": {"margin": 0.05, "all methods": {"on_each_member's_sign": {"agree": 4, "disagree": 0}, "on_each_pair's_order": {"agree": 0, "disagree": 0, "too_close_to_tell": 6}}, "PBE0-D3(BJ) against ωB97M-V": {"on_each_member's_sign": {"agree": 4, "disagree": 0}, "on_each_pair's_order": {"agree": 0, "disagree": 0, "too_close_to_tell": 6}, "mean_difference": 0.0525, "mean_absolute_difference_as_percent_of_the_mean_size": 2.3, "mean_absolute_difference_in_changes_between_members_as_percent_of_their_mean_size": null}, "r²SCAN-D4 against ωB97M-V": {"on_each_member's_sign": {"agree": 4, "disagree": 0}, "on_each_pair's_order": {"agree": 0, "disagree": 0, "too_close_to_tell": 6}, "mean_difference": 0.005, "mean_absolute_difference_as_percent_of_the_mean_size": 0.4, "mean_absolute_difference_in_changes_between_members_as_percent_of_their_mean_size": null}, "B2GP-PLYP-D3(BJ) against ωB97M-V": {"on_each_member's_sign": {"agree": 4, "disagree": 0}, "on_each_pair's_order": {"agree": 0, "disagree": 0, "too_close_to_tell": 6}, "mean_difference": 0.188, "mean_absolute_difference_as_percent_of_the_mean_size": 8.2, "mean_absolute_difference_in_changes_between_members_as_percent_of_their_mean_size": null}, "CCSD(T) against ωB97M-V": {"on_each_member's_sign": {"agree": 4, "disagree": 0}, "on_each_pair's_order": {"agree": 0, "disagree": 0, "too_close_to_tell": 6}, "mean_difference": 0.055, "mean_absolute_difference_as_percent_of_the_mean_size": 2.4, "mean_absolute_difference_in_changes_between_members_as_percent_of_their_mean_size": null}}}, {"quantity": "the threshold at 0 K of dissociative ionisation, in eV", "methods_and_checks": ["A threshold is the least energy that an electron has to bring for the parts at rest, with no barrier or resonance calculated, and a negative one means that the step gives out energy. Single points in PySCF, in a triple-zeta basis with diffuse functions (quadruple zeta for CCSD(T)), on ωB97X-D3(BJ) structures, with a shared spin–orbit shift and, unless the value is vertical, zero-point energy. A member may never have been made. Each ion has the lowest form that any start reached. Other isomers weren't searched for, and may lie lower. The check that follows covers only the members that are marked as within it. On 16 measured thresholds of dissociative ionisation (of halomethanes, three hydrides and three carbonyls), ωB97M-V is off by a mean of 0.25 eV (2.1%), which passes the limit of 3% that was set beforehand, as do its trends."], "members": [{"member": "e⁻ + ZrCpH3 → ZrCpH2⁺ + H + 2 e⁻ (X = Cp)", "ωB97M-V": 9.39, "PBE0-D3(BJ)": 9.2, "r²SCAN-D4": 9.3, "B2GP-PLYP-D3(BJ)": 9.3, "CCSD(T)": 9.42}, {"member": "e⁻ + ZrH4 → ZrH3⁺ + H + 2 e⁻ (X = H)", "ωB97M-V": 10.48, "PBE0-D3(BJ)": 10.39, "r²SCAN-D4": 10.49, "B2GP-PLYP-D3(BJ)": 10.43, "CCSD(T)": 10.5}, {"member": "e⁻ + ZrH3Cl → ZrH2Cl⁺ + H + 2 e⁻ (X = Cl)", "ωB97M-V": 10.53, "PBE0-D3(BJ)": 10.4, "r²SCAN-D4": 10.46, "B2GP-PLYP-D3(BJ)": 10.46, "CCSD(T)": 10.54}, {"member": "e⁻ + ZrH3(SH) → ZrH2(SH)⁺ + H + 2 e⁻ (X = SH, sulfanyl)", "ωB97M-V": 10.23, "PBE0-D3(BJ)": 10.08, "r²SCAN-D4": 10.14, "B2GP-PLYP-D3(BJ)": 10.13, "CCSD(T)": 10.23}], "agreement": {"margin": 0.05, "all methods": {"on_each_member's_sign": {"agree": 4, "disagree": 0}, "on_each_pair's_order": {"agree": 5, "disagree": 0, "too_close_to_tell": 1}}, "PBE0-D3(BJ) against ωB97M-V": {"on_each_member's_sign": {"agree": 4, "disagree": 0}, "on_each_pair's_order": {"agree": 5, "disagree": 0, "too_close_to_tell": 1}, "mean_difference": -0.14, "mean_absolute_difference_as_percent_of_the_mean_size": 1.4, "mean_absolute_difference_in_changes_between_members_as_percent_of_their_mean_size": 8.7}, "r²SCAN-D4 against ωB97M-V": {"on_each_member's_sign": {"agree": 4, "disagree": 0}, "on_each_pair's_order": {"agree": 5, "disagree": 0, "too_close_to_tell": 1}, "mean_difference": -0.06, "mean_absolute_difference_as_percent_of_the_mean_size": 0.6, "mean_absolute_difference_in_changes_between_members_as_percent_of_their_mean_size": 8.7}, "B2GP-PLYP-D3(BJ) against ωB97M-V": {"on_each_member's_sign": {"agree": 4, "disagree": 0}, "on_each_pair's_order": {"agree": 5, "disagree": 0, "too_close_to_tell": 1}, "mean_difference": -0.0775, "mean_absolute_difference_as_percent_of_the_mean_size": 0.8, "mean_absolute_difference_in_changes_between_members_as_percent_of_their_mean_size": 4.6}, "CCSD(T) against ωB97M-V": {"on_each_member's_sign": {"agree": 4, "disagree": 0}, "on_each_pair's_order": {"agree": 5, "disagree": 0, "too_close_to_tell": 1}, "mean_difference": 0.015, "mean_absolute_difference_as_percent_of_the_mean_size": 0.1, "mean_absolute_difference_in_changes_between_members_as_percent_of_their_mean_size": 2.7}}}, {"quantity": "the threshold at 0 K of dissociative attachment, with the electron on what remains, in eV", "methods_and_checks": ["A threshold is the least energy that an electron has to bring for the parts at rest, with no barrier or resonance calculated, and a negative one means that the step gives out energy. Single points in PySCF, in a triple-zeta basis with diffuse functions (quadruple zeta for CCSD(T)), on ωB97X-D3(BJ) structures, with a shared spin–orbit shift and, unless the value is vertical, zero-point energy. A member may never have been made. Each ion has the lowest form that any start reached. Other isomers weren't searched for, and may lie lower. Thresholds of attachment aren't checked against measurements."], "members": [{"member": "e⁻ + ZrCpH3 → ZrCpH2⁻ + H (X = Cp)", "ωB97M-V": 2.44, "PBE0-D3(BJ)": 2.25, "r²SCAN-D4": 2.25, "B2GP-PLYP-D3(BJ)": 2.44, "CCSD(T)": 2.42}, {"member": "e⁻ + ZrH4 → ZrH3⁻ + H (X = H)", "note": "The singlet of ZrH3⁻ lies too close to its triplet to be sure of its spin.", "ωB97M-V": 2.35, "PBE0-D3(BJ)": 2.16, "r²SCAN-D4": 2.16, "B2GP-PLYP-D3(BJ)": 2.37, "CCSD(T)": 2.37}, {"member": "e⁻ + ZrH3Cl → ZrH2Cl⁻ + H (X = Cl)", "note": "The singlet of ZrH2Cl⁻ lies too close to its triplet to be sure of its spin.", "ωB97M-V": 1.98, "PBE0-D3(BJ)": 1.81, "r²SCAN-D4": 1.83, "B2GP-PLYP-D3(BJ)": 1.99, "CCSD(T)": 2.02}, {"member": "e⁻ + ZrH3(SH) → ZrH2(SH)⁻ (rearranged) + H (X = SH, sulfanyl)", "note": "ZrH2(SH)⁻ has 1 stretched or broken S–H bond (3.42 Å) and 1 new Zr–H contact at a bonding distance (1.92 Å). So this value isn't comparable with an intact ion's.", "ωB97M-V": -0.08, "PBE0-D3(BJ)": -0.14, "r²SCAN-D4": -0.17, "B2GP-PLYP-D3(BJ)": -0.25, "CCSD(T)": -0.24}], "agreement": {"margin": 0.05, "all methods": {"on_each_member's_sign": {"agree": 4, "disagree": 0}, "on_each_pair's_order": {"agree": 5, "disagree": 0, "too_close_to_tell": 1}}, "PBE0-D3(BJ) against ωB97M-V": {"on_each_member's_sign": {"agree": 4, "disagree": 0}, "on_each_pair's_order": {"agree": 6, "disagree": 0}, "mean_difference": -0.152, "mean_absolute_difference_as_percent_of_the_mean_size": 8.9, "mean_absolute_difference_in_changes_between_members_as_percent_of_their_mean_size": 5.2}, "r²SCAN-D4 against ωB97M-V": {"on_each_member's_sign": {"agree": 4, "disagree": 0}, "on_each_pair's_order": {"agree": 6, "disagree": 0}, "mean_difference": -0.155, "mean_absolute_difference_as_percent_of_the_mean_size": 9.1, "mean_absolute_difference_in_changes_between_members_as_percent_of_their_mean_size": 4.3}, "B2GP-PLYP-D3(BJ) against ωB97M-V": {"on_each_member's_sign": {"agree": 4, "disagree": 0}, "on_each_pair's_order": {"agree": 6, "disagree": 0}, "mean_difference": -0.035, "mean_absolute_difference_as_percent_of_the_mean_size": 2.9, "mean_absolute_difference_in_changes_between_members_as_percent_of_their_mean_size": 7.3}, "CCSD(T) against ωB97M-V": {"on_each_member's_sign": {"agree": 4, "disagree": 0}, "on_each_pair's_order": {"agree": 5, "disagree": 0, "too_close_to_tell": 1}, "mean_difference": -0.03, "mean_absolute_difference_as_percent_of_the_mean_size": 3.5, "mean_absolute_difference_in_changes_between_members_as_percent_of_their_mean_size": 8.1}}}]}